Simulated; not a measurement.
{"formula": "MgCdO2", "space_group": "R3m", "property": "point defect", "of": {"defect": "Pm on Cd's site"}, "method": {"name": "HSE06 supercell at one k-point, with the atoms held where r²SCAN left them after a search in PBEsol, and corrected for its size, with the 4f electrons of Pm held in the core, as many as Pm³⁺ has", "program": "VASP 6.6.1, with our DFT code for the band gap and the permittivities, and pydefect 0.10.1 for the correction", "known_error": "This sort of defect wasn't checked systematically, but donors' levels deeper than 0.1 eV were 0.3 eV from measured ones on average, and anion vacancies' 0.5 eV; any level at which the 4f shell of Pm gains or loses an electron is missing, and so is any charge that needs one."}, "notes": ["Charges from +1 to −1 were calculated, in a supercell of 64 atoms whose images lie 9.6 Å apart. There, at one mean-value k-point, away from Γ, VASP relaxed ten defect structures with PBEsol, and then, with r²SCAN, the best at each charge that the defect held. A relaxation stops, often at its first step in the second functional, once it is predicted to gain under 4 meV more in the first or 8 meV in the second, and that gain is counted. One that runs out of steps may have up to 50 meV left. The size correction (after Kumagai and Oba) uses a static permittivity of 7.1 to 8.0 by axis.", "Only the nearest neighbours are listed, so longer bonds may be left out.", "A shallow level's depth isn't the hybrid's own, since the model takes its mass and permittivity from the study in r²SCAN.", "The remaining notes are on the crystal's structure and ground state.", "The gap of an oxide of Zn, Cd, In or tetravalent Sn in r²SCAN is often half the real one."], "caution": "Some of these results are doubtful; see the notes after them.", "values": {"host_band_gap_eV": 2.17, "stable_charges": [1, 0], "transition_levels": [{"charges": "+1/0", "above_valence_band_eV": 2.11, "below_conduction_band_eV": 0.06, "kind": "shallow donor"}]}, "structure": {"cell": {"a": 3.37, "c": 17.02}, "sites": [["Mg", "3a", 0, 0, 0], ["Cd", "3a", 0, 0, 0.4965], ["O", "3a", 0, 0, 0.3676], ["O", "3a", 0, 0, 0.8858]], "relaxed_in": "r²SCAN", "starting_structure": "a calculated one from the Alexandria database"}, "ground_state": {"method": "r²SCAN", "program": "our DFT code", "energy_above_hull_meV_per_atom": 153, "magnetic_order": "none"}, "notes_on_the_results": {"notes": ["VASP then ran HSE06 on two of the defect's structures and on the perfect cell, with the atoms held. Those are the states that were stable in r²SCAN or might become so, and the hybrid hasn't tested any other charge. The valence-band top is the perfect cell's highest level, moved by r²SCAN's step from its k-point to the true top, and the gap of 2.2 eV is HSE06's by our DFT code.", "As the Fermi level rises through the gap, the defect's charge goes from +1 to 0. (+1/0) is shallow: no deeper state of its electron was found, and a hydrogen-like model with a calculated band mass of 0.26 free-electron masses binds it by roughly 0.059 eV. No negative state was found to be stable in the gap.", "Counting from the valence-band top, the study from r²SCAN's energies, in the same gap, has (+1/0) shallow, about 0.059 eV from the conduction-band bottom by a hydrogen-like model.", "At a charge of +1, it has 4 O at 2.18 to 2.26 Å, where Cd had 4 O at 2.17 to 2.19 Å.", "In HSE06 some of the charge is in a band at a charge of 0, so that state is left out.", "The 4f electrons of Pm are held in the core, so any band edge, level or trapping that they would bring is left out. At a charge of −1 the extra electrons spread widely from each of the search's usual starting structures that settled in PBEsol, whose conduction band lies too low. So four distorted starting structures were relaxed again at a k-point where that band lies 1.06 eV higher. None gave a settled structure with those electrons localised in the gap. A DX centre isn't ruled out.", "These further numbers aren't settled. A state at a charge of 0 isn't counted, since some of the charge is in a band. If it is counted, then by HSE06's own states, at +1 and 0, (+1/0) lies 0.39 eV inside the conduction band. The energy of so spread an electron depends on the cell. At its one k-point, the perfect crystal's lowest empty level lies 0.74 eV above the conduction-band bottom, and the electron gains up to 0.15 eV by exchange with itself.", "The remaining notes are on the crystal's structure and ground state.", "Another structure of this formula, one from OQMD in space group R-3m, lies 95 meV per atom below the crystal."]}, "run_times": {"this_property": ["Our DFT code, r²SCAN single point (4 atoms, 196 k-points): 5 s on 4 vCPUs (Intel Xeon).", "Our DFT code, HSE06 single point (4 atoms, 256 k-points): 11 s on 16 vCPUs (Intel Xeon).", "Our DFT code, r²SCAN single point with band energies (4 atoms, 432 k-points, bands at 4 k-points): 5 s on 4 vCPUs (Intel Xeon).", "Our DFT code, r²SCAN DFPT Γ-point phonons, permittivity and Born charges with their ground state (4 atoms, 500 k-points, further k-points of its own for the field's response): 18 s on 16 vCPUs (Intel Xeon).", "pydefect, finite-size charge corrections, 10 runs: 2 to 3 s each on 4 vCPUs, summing to 26 s.", "Its runs, timed or not, include those on the perfect crystal, and the semilocal search for the defect's structures."]}}